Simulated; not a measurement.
{"material": "an amorphous solid of 5.0% Li₂O, 95.0% GeO₂ by moles", "nominal_atomic_percent": {"Ge": 31.67, "Li": 3.33, "O": 65.0}, "how_its_cells_were_made": "The learned potential PET-MAD-S 1.6 cooled 6 melts of about 100 atoms (starting temperature 3500 to 4000 K) at 97 to 110 K/ps, with its pressure corrected to DFT's, to 45% of their starting temperature, and then to 300 K in a few ps. VASP, in r²SCAN+rVV10 without spin, then relaxed each glass's atoms and volume at 0 K. Springs kept the hot anions from pairing. So fast a quench leaves more disorder than a real glass has, and the composition may really crystallise or unmix.", "cell": "Number 1 of 6. One cell's values scatter about the glass's.", "atoms_in_the_cell": {"Ge": 32, "Li": 4, "O": 66}, "structure": {"method": "A learned potential's quench, last relaxed in r²SCAN+rVV10 by our DFT code.", "cubic_cell_side_angstrom": 11.49, "positions_angstrom": {"Ge": [[4.34, 11.07, 4.08], [6.79, 3.55, 11.01], [3.56, 5.82, 5.21], [9.01, 9.48, 10.43], [10.07, 9.52, 1.92], [3.23, 6.37, 2.13], [6.55, 6.8, 5.86], [2.15, 0.29, 7.12], [4.2, 4.34, 9.61], [11.25, 1.29, 8.5], [4.04, 9.78, 8.37], [2.17, 1.89, 3.14], [2.15, 6.09, 10.78], [8.38, 11.33, 8.19], [0.89, 2.77, 5.87], [6.76, 0.89, 5.92], [0.11, 8.02, 9.76], [10.58, 1.29, 2.33], [1.92, 9.59, 4.85], [5.96, 3.95, 4.92], [3.76, 10.61, 11.38], [9.73, 2.55, 10.97], [1.91, 7.56, 7.04], [7.72, 8.0, 3.33], [10.13, 4.81, 6.56], [7.14, 8.65, 8.27], [1.65, 9.18, 1.75], [6.47, 5.26, 2.14], [10.77, 5.17, 9.79], [9.61, 1.98, 5.17], [6.23, 10.34, 1.68], [4.14, 2.24, 0.53]], "Li": [[1.7, 4.06, 8.21], [7.56, 1.59, 1.63], [10.52, 7.6, 5.08], [4.04, 2.82, 6.71]], "O": [[8.42, 11.07, 9.93], [8.11, 2.65, 10.32], [10.86, 1.52, 10.17], [5.95, 4.23, 9.67], [3.32, 8.49, 7.46], [1.33, 10.65, 6.07], [3.22, 9.86, 9.89], [1.11, 9.71, 3.34], [6.33, 3.85, 3.21], [10.32, 11.08, 2.62], [1.11, 0.17, 8.52], [9.41, 8.51, 3.23], [1.57, 7.76, 10.7], [5.74, 9.65, 8.57], [3.0, 8.08, 1.84], [3.68, 6.02, 9.96], [7.29, 4.77, 0.68], [11.25, 1.44, 5.47], [5.34, 9.93, 0.2], [1.64, 3.11, 4.24], [8.33, 0.79, 5.17], [3.65, 9.55, 4.63], [9.98, 4.67, 8.35], [0.3, 4.45, 5.98], [7.61, 6.31, 2.91], [2.14, 5.61, 0.97], [7.57, 11.33, 1.78], [0.02, 8.79, 1.2], [9.66, 6.32, 5.99], [7.45, 8.05, 5.06], [6.63, 7.17, 7.55], [0.81, 1.49, 2.09], [2.58, 5.98, 6.66], [3.84, 0.83, 11.07], [4.83, 11.16, 2.44], [10.43, 6.82, 10.26], [9.81, 0.69, 7.67], [8.91, 9.24, 0.65], [7.94, 8.26, 9.77], [0.36, 2.73, 7.76], [4.89, 5.91, 1.81], [5.7, 11.23, 5.17], [0.55, 7.6, 8.1], [2.39, 1.89, 6.43], [2.66, 6.02, 3.73], [2.35, 10.53, 0.92], [8.28, 9.73, 7.44], [4.93, 6.92, 5.16], [1.07, 5.09, 9.76], [9.74, 2.33, 3.45], [2.88, 0.58, 4.1], [1.27, 8.06, 5.47], [3.57, 3.59, 11.09], [9.52, 1.78, 1.01], [3.78, 11.28, 7.48], [4.24, 4.21, 5.24], [9.14, 3.39, 6.06], [3.52, 3.72, 8.2], [10.32, 4.18, 11.15], [3.49, 2.46, 2.13], [5.91, 2.42, 5.74], [10.69, 9.5, 9.84], [6.97, 0.73, 7.64], [5.92, 2.41, 0.59], [6.43, 8.78, 2.49], [6.95, 5.1, 5.75]]}}, "density": {"method": "The volume that VASP's r²SCAN+rVV10 gave after the learned potential's quench.", "known_error": "It was 4% from the measured density (root mean square) in 45 oxide glasses and dense films.", "g_per_cm3": 3.73}, "thermal_conductivity": {"method": "Calculated by the harmonic theory of Allen and Feldman, in r²SCAN+rVV10 without spin, by our plane-wave PAW DFT code. That relaxed the cell's atoms again at its volume, to 0.003 eV/Å, and found its force constants by perturbation theory, at 500 eV and Γ. They were interpolated to 4×4×4 wavevectors, with the long-ranged forces of the Born charges. A mode's diffusivity sums its couplings to the others by the heat flux, and we gave that sum's delta function a Gaussian's standard deviation of 1 meV, which is four spacings of the lower half of the modes. The modes have Bose–Einstein statistics, and the structure is frozen at every temperature. Anharmonicity, the long free paths of sound waves, any electrons' heat and a film's interfaces are left out.", "known_error": "It usually reads low, and it failed its check on films. For about 55 bulk oxide glasses at room temperature, it gave a median 0.8 of the measured value, and 0.65 to 1.1 for eight in ten. About a quarter of those were measured as diffusivities, which we multiplied by our own heat capacities. For 19 oxide and nitride films the median was 0.8 too, but that range was 0.5 to 1.6, and it predicted the changes between one laboratory's films no better than assuming none. In–Zn and In–Ga–Zn oxides read 0.45 to 0.75, and no oxide of Hf or Zr could be checked. Other temperatures are nearly unchecked, and the cold values can be much lower still, as Si₃N₄'s was at 100 K.", "at_300_k_w_per_m_k": 0.62, "along_x_y_and_z_at_300_k_w_per_m_k": [0.703, 0.533, 0.625], "by_temperature_w_per_m_k": {"100 K": 0.394, "150 K": 0.493, "200 K": 0.551, "250 K": 0.591, "300 K": 0.62, "400 K": 0.659, "500 K": 0.682, "600 K": 0.697}}, "dielectric_response": {"method": "Perturbation theory in r²SCAN+rVV10 by our DFT code, on a shifted 2×2×2 mesh, with the ions' part from the harmonic modes at Γ. One soft mode can dominate that part in a cell.", "known_error": "These weren't themselves checked against measurements. In 356 oxide cells both constants were a median 2% above those of a method in VASP, whose static constant erred by about 25% against measured oxides. That one was 1.6 to 1.8 times too high for five of nine films with much La or Zr, and only 0.4 to 0.6 of the four highest measured constants, those of Nb₂O₅, SrTa₂O₆, LaLuO₃ and a bismuth borate.", "electronic_dielectric_constant": 2.72, "static_dielectric_constant": 6.94, "mean_born_charges_e": {"Ge": 3.28, "Li": 1.11, "O": -1.66}}, "run_times": ["r²SCAN+rVV10 relaxation, perturbation theory with a field and Allen–Feldman sums in our DFT code (102 atoms): 685 s on 16 vCPUs (AMD EPYC)."]}